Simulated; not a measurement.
{"formula": "SrNb2O6", "space_group": "C2/m", "property": "surface energy and band edges", "of": {"face": "(1 0 -1)", "termination": "O, with O at 0.20 Å and Nb at 0.75 Å beneath it as cut"}, "method": {"name": "r²SCAN on a slab, with HSE06 for the band edges that are marked so", "program": "dft", "known_error": "In our tests on ten faces, ionisation energies were on average 0.4 eV off in HSE06 and 0.8 in r²SCAN, and up to 1.1 and 1.7 too low (MgO), and seven faces' affinities 0.3 and 0.4 eV off on average, and up to 0.9 and 1.2; the surface energy is untested."}, "notes": ["The band edges are the crystal's own, and leave out the face's states in the gap.", "The cut breaks 5.3 Nb–O (2.22 Å) and 5.3 Sr–O (2.50 Å) bonds per nm², for the two new faces together.", "The slab is bare and stoichiometric. A learned potential (PET-OMat) chose its cut and starting positions, from which r²SCAN relaxed it, with its middle held. A reconstruction may have been missed.", "The remaining notes are on the crystal's structure and ground state.", "In a wide-gap oxide of Ti, V, Nb, Ta, Mo or W, the gap in r²SCAN is typically 0 to 15% below the measured edge of absorption, by our tests."], "values": {"surface_energy_J_per_m2": 0.64, "ionisation_energy_eV": 7.39, "electron_affinity_eV": 3.27, "ionisation_energy_hse06_eV": 8.16, "electron_affinity_hse06_eV": 2.95, "gap_at_face_eV": 3.35, "filled_surface_states_above_valence_top_eV": 0.78, "tensile_surface_stress_averaged_over_directions_N_per_m": 1.7, "outer_atoms_move_out_from_slab_middle_A": {"O": -0.03}}, "structure": {"cell": {"a": 9.989, "b": 3.868, "c": 7.539, "beta": 114.58}, "sites": [["Sr", "2a", 0, 0, 0], ["Nb", "4i", 0.1776, 0, 0.6214], ["O", "4i", 0.0153, 0, 0.6775], ["O", "4i", 0.3, 0, 0.4342], ["O", "4i", 0.3266, 0, 0.8626]], "relaxed_in": "r²SCAN", "starting_structure": "a calculated one from the Alexandria database", "slab": {"atoms": 45, "thickness_A": 17.7, "surface_cell": {"a": 3.87, "b": 9.69, "gamma": 90.0}}}, "ground_state": {"method": "r²SCAN", "program": "dft", "energy_above_hull_meV_per_atom": 23, "magnetic_order": "none"}, "notes_on_the_results": {"notes": ["The remaining notes are on the crystal's structure and ground state.", "The crystal lies 23 meV per atom above another structure of this formula, a measured one (COD 1530911) in space group P2_1/c."]}, "run_times": {"this_property": ["The learned potential PET-OMat, first guess at the structure, which DFT may not use (9 atoms): 8 s on 4 vCPUs (AMD EPYC).", "The learned potential PET-OMat, screening and relaxations of candidate slabs, 3 runs (at most 128 atoms): from 85 s (1 face) to 5.5 min (13 faces) on 16 vCPUs (AMD EPYC), summing to 9.1 min.", "r²SCAN relaxation in a fixed cell, 6 runs (cell with vacuum): from 11 s (27 atoms, 10 k-points, 5 steps) to 31 s (81 atoms, 6 k-points, 7 steps) on 16 vCPUs (AMD EPYC), summing to 2.4 min.", "r²SCAN single point, 8 runs: from 6 s (9 atoms, 90 k-points) to 38 s (54 atoms, 4 k-points, cell with vacuum) on 4 vCPUs (AMD EPYC), summing to 3.0 min.", "r²SCAN single point, 4 runs (cell with vacuum): from 17 s (45 atoms, 18 k-points) to 24 s (81 atoms, 9 k-points) on 16 vCPUs (AMD EPYC), summing to 81 s.", "r²SCAN single point with band energies, 3 runs (cell with vacuum): from 34 s (45 atoms, 18 k-points, bands at 21 k-points) to 51 s (81 atoms, 9 k-points, bands at 17 k-points) on 16 vCPUs (AMD EPYC), summing to 2.2 min.", "r²SCAN single point with band energies, 2 runs (9 atoms, bands at 1 k-point): 4 s (36 k-points) and 4 s (81 k-points) on 4 vCPUs (AMD EPYC).", "HSE06 single point with band energies (9 atoms, 36 k-points, bands at 4 k-points): 11 s on 16 vCPUs (AMD EPYC).", "HSE06 single point, 3 runs (cell with vacuum): from 34 s (27 atoms, 8 k-points) to 65 s (54 atoms, 4 k-points) on 16 vCPUs (AMD EPYC), summing to 2.3 min.", "Together these used 4.9 vCPU-hours.", "These runs were for 3 cuts of its faces together."]}}